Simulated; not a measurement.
{"reaction": "Ge(OtBu)2 → Ge(OH)(OtBu) + Me2C=CH2", "what": "Loss of an alkene from OtBu in bis(tert-butoxo)germanium, in the gas", "ligands": {"OtBu": "tert-butoxo", "OH": "hydroxo"}, "about": "Each species is calculated as one uncharged molecule in vacuum, in its lowest form found, whatever its form in a real solid, liquid or vapour. Molecules are chosen to fill series, and some have never been made.", "series": ["Loss of an alkene from OtBu in M(OtBu)2, in the gas", "Loss of an alkene from X in GeX2, in the gas"], "method": {"program": "The DFT code, in Gaussian basis sets, with all electrons and scalar relativity (X2C).", "structures": "Shapes, conformers and spins were searched with the learned potential OrbMol-v2. The lowest few of each spin were then relaxed in PBE0-D3(BJ), which also gave the harmonic vibrations. That used x2c-TZVPPall on C and H, and the energies' basis on other atoms.", "energies": "Single points on those structures, each with a search for lower electronic states, in x2c-TZVPPall (quadruple zeta from K on) with added diffuse functions, and with no counterpoise correction. Open shells are unrestricted, and so is a singlet where that lowers it. Each species has the spin that is lowest in ωB97M-V, which is the main method. ωB97M(2) is a double hybrid.", "CCSD(T)": "On restricted Hartree–Fock orbitals, in x2c-TZVPPall, plus MP2's change on going to x2c-QZVPPall with added diffuse functions. Hf to Hg instead have cc-pwCVTZ-PP and cc-pwCVQZ-PP, with core potentials. The valence is correlated, with any shells just under it, and the rest is frozen. It isn't extrapolated to a complete basis.", "thermal_terms": "An ideal gas at 1 bar, of rigid rotors with PBE0-D3(BJ)'s unscaled harmonic vibrations. The entropy of modes under about 100 cm⁻¹ is damped by Grimme's formula. Only one conformer counts, so entropies and free energies of floppy molecules are rough. All the methods share these terms, and the spin–orbit shift.", "charges_and_bond_orders": "Intrinsic charges and spin populations come from the DFT code's own form of intrinsic atomic orbitals, and bond orders are Wiberg–Mayer indices in similar orbitals.", "spin_orbit_coupling": "Only degenerate radicals' first-order lowering is counted, from their PBE0 orbitals, or for a free atom from the DFT code's built-in PBE atom."}, "check_against_measurements": "This kind of step is unchecked, as the check had no such case. On 16 measured enthalpies of reductive elimination (of H2, CH4, SiH4 or a halogen, mostly from groups 13 and 14), ωB97M-V is off by a mean of 11 kJ/mol (3.7%), and passes the marks that were set beforehand.", "check_of_the_search": "Of 139 random reactions that were searched again, with 2.5 times the effort and other random starts, 0 of 263 species and 2 of 32 saddles came out over 4 kJ/mol lower. The largest fall in a barrier was 41 kJ/mol (13%). The reaction enthalpies moved by a mean of 0.1 kJ/mol (0.04%). That leaves out 1 whose repeat hadn't ended.", "products_less_reactants": {"enthalpy_at_298_K_kJ_per_mol": {"ωB97M-V": 55.6, "PBE0-D3(BJ)": 59.7, "r²SCAN-D4": 57.2, "ωB97M(2)": 58.6, "CCSD(T)": 55.7}, "agreement": "The 5 values agree on its sign. They span 4 kJ/mol, or 7% of ωB97M-V's.", "its_parts_kJ_per_mol": {"ωB97M-V electronic energy": 64.7, "spin–orbit shift": 0.0, "PBE0-D3(BJ) zero-point energy": -10.8, "heating to 298 K": 1.7}, "PBE0-D3(BJ)_entropy_at_298_K_J_per_mol_K": 187, "ωB97M-V_Gibbs_energy_at_1_bar_kJ_per_mol": {"298 K": 0, "500 K": -40, "700 K": -79}, "D3(BJ)_dispersion's_part_of_PBE0's_value_kJ_per_mol": 17.0}, "barrier": {"path": "One step, in the reactant's spin, in which a hydrogen moves from the alkyl group's second carbon to the ligand's donor atom, whose bond to that group breaks. No other mechanism was searched, and one may be faster.", "search": "It's the lowest found in 40 tries with the learned potential OrbMol-v2, refined in PBE0-D3(BJ). It was followed downhill to both sides in PBE0-D3(BJ) too.", "check_against_measurements": "This kind of step is unchecked, as the check had no such case. A check on 9 measured activation energies (of β-hydride elimination from alkyls of B, Al and Ga, and of the decay of SiH4, Si2H6 and GeH4) missed its marks, as only 5 gave a saddle in PBE0. With ωB97M-V added for such saddles, 9 of the same cases give one, and ωB97M-V is off by a mean of 10 kJ/mol (6.3%), and most on Si2H6, whose saddle lies under its products. Its changes between like molecules are 83% off, and too few are clear for a verdict.", "from_the_separate_reactants_to_the_saddle_without_tunnelling": {"enthalpy_at_298_K_kJ_per_mol": {"ωB97M-V": 233.6, "PBE0-D3(BJ)": 225.2, "r²SCAN-D4": 208.5, "ωB97M(2)": 233.5, "CCSD(T)": 239.6}, "agreement": "The 5 values agree on its sign. They span 31 kJ/mol, or 13% of ωB97M-V's.", "its_parts_kJ_per_mol": {"ωB97M-V electronic energy": 252.9, "spin–orbit shift": 0.0, "PBE0-D3(BJ) zero-point energy": -20.7, "heating to 298 K": 1.4}, "PBE0-D3(BJ)_entropy_at_298_K_J_per_mol_K": 11, "ωB97M-V_Gibbs_energy_at_1_bar_kJ_per_mol": {"298 K": 230, "500 K": 229, "700 K": 227}, "D3(BJ)_dispersion's_part_of_PBE0's_value_kJ_per_mol": -0.1}, "saddle_in_PBE0-D3(BJ)": {"imaginary_wavenumber_cm⁻¹": 1469, "breaking": [{"bond": "C–H", "length_Å": 1.274, "order": 0.48}, {"bond": "O–C", "length_Å": 2.174, "order": 0.25}], "forming": [{"bond": "O–H", "length_Å": 1.38, "order": 0.28}], "moving_hydrogen's_intrinsic_charge_e": 0.34, "centre's_intrinsic_charge_e": 0.73, "atoms_Å": "Ge 0.000 0.000 0.000; C 0.536 4.070 0.532; C 0.161 2.686 1.043; C -1.288 2.684 1.520; C 1.092 2.285 2.183; O 0.319 1.801 -0.053; H 0.442 4.822 1.319; H 1.567 4.071 0.173; H -0.117 4.353 -0.297; H -1.954 2.934 0.692; H -1.442 3.411 2.320; H -1.567 1.698 1.900; H 0.827 1.297 2.567; H 1.032 2.997 3.010; H 2.124 2.252 1.829; C 2.350 1.386 -2.791; C 1.099 0.869 -3.392; C 1.080 -0.363 -4.072; C -0.054 1.795 -3.465; O 0.423 -0.256 -1.659; H 3.052 0.583 -2.577; H 2.812 2.055 -3.529; H 2.140 1.954 -1.887; H 0.276 -0.541 -4.778; H 2.030 -0.840 -4.287; H 0.693 -0.746 -2.921; H -0.975 1.268 -3.706; H -0.169 2.346 -2.533; H 0.152 2.508 -4.274"}}, "rates": {"method": "Transition-state theory for this one path, with no tunnelling or recrossing. It's capped where the step or its reverse would outrun the collisions of hard spheres 5 Å across. It's the forward rate alone, in the high-pressure limit, so a small molecule at a reactor's pressure can be far slower, and a surface far faster. The rates aren't checked against measurements, and an error of 10 kJ/mol changes one 8-fold at 300 °C. The methods share their entropies, whose error can be tenfold too, and isn't in the spread.", "200 °C": {"log10_of_the_rate_per_s": {"ωB97M-V": -12.3, "PBE0-D3(BJ)": -11.3, "r²SCAN-D4": -9.5, "ωB97M(2)": -12.3, "CCSD(T)": -12.9}, "spread_across_methods_in_powers_of_ten": 3.4, "in_ωB97M-V": {"set_by": "the saddle", "ΔH_kJ_per_mol": 234, "log10_of_the_prefactor_of_exp(−ΔH/RT)_per_s": 13.6}}, "300 °C": {"log10_of_the_rate_per_s": {"ωB97M-V": -7.7, "PBE0-D3(BJ)": -6.9, "r²SCAN-D4": -5.4, "ωB97M(2)": -7.7, "CCSD(T)": -8.3}, "spread_across_methods_in_powers_of_ten": 2.8, "in_ωB97M-V": {"set_by": "the saddle", "ΔH_kJ_per_mol": 234, "log10_of_the_prefactor_of_exp(−ΔH/RT)_per_s": 13.6}}, "400 °C": {"log10_of_the_rate_per_s": {"ωB97M-V": -4.5, "PBE0-D3(BJ)": -3.8, "r²SCAN-D4": -2.5, "ωB97M(2)": -4.5, "CCSD(T)": -5.0}, "spread_across_methods_in_powers_of_ten": 2.4, "in_ωB97M-V": {"set_by": "the saddle", "ΔH_kJ_per_mol": 234, "log10_of_the_prefactor_of_exp(−ΔH/RT)_per_s": 13.7}}}, "species": [{"species": "Ge(OtBu)2", "name": "bis(tert-butoxo)germanium", "formula": "C8H18GeO2", "spin": "singlet", "spins_tried": ["singlet", "triplet"], "starts_relaxed": {"by the learned potential": 38, "by DFT, until clearly higher": 4}, "in_PBE0-D3(BJ)": {"bonds_to_the_centre": [{"ligand": "OtBu", "count": 1, "distances_Å": {"Ge–O": 1.8}, "bond_order": 0.88, "relaxed_force_constant_N_per_m": 309, "ligand's_intrinsic_charge_e": -0.41}, {"ligand": "OtBu", "count": 1, "distances_Å": {"Ge–O": 1.765}, "bond_order": 0.99, "relaxed_force_constant_N_per_m": 364, "ligand's_intrinsic_charge_e": -0.38}], "angles_degrees": {"O–Ge–O": [99]}, "centre's_charge_e": {"intrinsic": 0.79, "Bader": 1.27}, "dipole_moment_D": 1.6, "highest_filled_level_eV": -7.03, "orbital_gap_eV": 5.63, "zero_point_energy_kJ_per_mol": 659.8, "entropy_at_298_K_J_per_mol_K": 502, "strongest_harmonic_infrared_bands_[cm⁻¹,km/mol]": [[979, 298], [1000, 137], [1212, 207], [1387, 92], [3134, 173]], "atoms_Å": "Ge 0.000 0.000 0.000; C 0.342 4.039 0.688; C 0.048 2.623 1.157; C -1.389 2.521 1.653; C 1.022 2.220 2.257; O 0.230 1.786 0.018; H 0.227 4.753 1.505; H 1.363 4.105 0.310; H -0.340 4.318 -0.117; H -2.082 2.766 0.846; H -1.566 3.208 2.482; H -1.609 1.509 2.003; H 0.814 1.206 2.610; H 0.947 2.894 3.112; H 2.047 2.251 1.881; C 2.108 1.144 -2.540; C 0.785 0.449 -2.825; C 0.945 -0.546 -3.964; C -0.301 1.462 -3.157; O 0.392 -0.327 -1.689; H 2.867 0.407 -2.271; H 2.453 1.683 -3.425; H 1.997 1.854 -1.720; H 1.248 -0.037 -4.881; H 1.703 -1.289 -3.712; H 0.003 -1.064 -4.147; H -1.251 0.950 -3.326; H -0.422 2.172 -2.339; H -0.043 2.012 -4.064"}}, {"species": "Ge(OH)(OtBu)", "name": "(tert-butoxo)(hydroxo)germanium", "formula": "C4H10GeO2", "spin": "singlet", "spins_tried": ["singlet", "triplet"], "starts_relaxed": {"by the learned potential": 38, "by DFT, until clearly higher": 5}, "in_PBE0-D3(BJ)": {"bonds_to_the_centre": [{"ligand": "OH", "count": 1, "distances_Å": {"Ge–O": 1.775}, "bond_order": 0.97, "relaxed_force_constant_N_per_m": 369, "ligand's_intrinsic_charge_e": -0.42}, {"ligand": "OtBu", "count": 1, "distances_Å": {"Ge–O": 1.794}, "bond_order": 0.91, "relaxed_force_constant_N_per_m": 329, "ligand's_intrinsic_charge_e": -0.41}], "angles_degrees": {"O–Ge–O": [94]}, "centre's_charge_e": {"intrinsic": 0.83, "Bader": 1.27}, "dipole_moment_D": 2.37, "highest_filled_level_eV": -7.29, "orbital_gap_eV": 5.76, "zero_point_energy_kJ_per_mol": 365.7, "entropy_at_298_K_J_per_mol_K": 399, "strongest_harmonic_infrared_bands_[cm⁻¹,km/mol]": [[507, 107], [691, 148], [857, 125], [991, 133], [1222, 115]], "atoms_Å": "Ge 0.000 0.000 0.000; O 0.759 -1.306 0.933; H 0.987 -2.051 0.367; C -0.052 -1.497 -3.829; C -0.355 -0.397 -2.824; C -1.854 -0.132 -2.767; C 0.399 0.875 -3.191; O 0.098 -0.879 -1.561; H -0.573 -2.414 -3.550; H -0.371 -1.206 -4.832; H 1.019 -1.703 -3.849; H -2.234 0.175 -3.744; H -2.384 -1.035 -2.459; H -2.082 0.664 -2.054; H 0.180 1.676 -2.480; H 1.474 0.690 -3.184; H 0.115 1.224 -4.185"}}, {"species": "Me2C=CH2", "name": "isobutene", "formula": "C4H8", "smiles": "C=C(C)C", "spin": "singlet"}], "run_times": ["search over shapes, conformers and spins, with the learned potential OrbMol-v2, 3 runs (12 to 29 atoms): 18 to 310 s each on 4 vCPUs (AMD EPYC, Intel Xeon).", "PBE0-D3(BJ) relaxations and vibrations, in the DFT code (29 atoms): 379 s on 16 vCPUs (AMD EPYC).", "single points in four functionals, with PBE0's charges and bond orders, in the DFT code, 2 runs (29 atoms): 140 to 232 s each on 16 vCPUs (AMD EPYC).", "PBE0-D3(BJ) relaxations and vibrations, in the DFT code (17 atoms): 224 s on 8 vCPUs (AMD EPYC).", "single points in four functionals, with PBE0's charges and bond orders, in the DFT code (17 atoms): 107 s on 8 vCPUs (AMD EPYC).", "PBE0-D3(BJ) relaxations and vibrations, in the DFT code (12 atoms): 16 s on 4 vCPUs (AMD EPYC).", "single points in four functionals, with PBE0's charges and bond orders, in the DFT code (12 atoms): 53 s on 4 vCPUs (AMD EPYC).", "CCSD(T) in a triple-zeta basis, and MP2 in a quadruple-zeta one, in the DFT code (29 atoms): 53 s on one H200.", "CCSD(T) in a triple-zeta basis, and MP2 in a quadruple-zeta one, in the DFT code (17 atoms): 278 s on 16 vCPUs (AMD EPYC).", "CCSD(T) in a triple-zeta basis, and MP2 in a quadruple-zeta one, in the DFT code (12 atoms): 16 s on 8 vCPUs (AMD EPYC).", "search for the saddle point, with the learned potential OrbMol-v2 (29 atoms): 661 s on 4 vCPUs (AMD EPYC).", "PBE0-D3(BJ) saddle search and vibrations, in the DFT code (29 atoms): 552 s on 16 vCPUs (AMD EPYC).", "CCSD(T) in a triple-zeta basis, and MP2 in a quadruple-zeta one, in the DFT code (29 atoms): 53 s on one H100."]}